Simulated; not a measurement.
{"step": "CoH(PF3)* → Co(PF3)* + H*", "face": "CoSi₂(111)", "about": "Part of a network of reactions for the thermal atomic layer deposition of CoSi2 on itself. The slab was cut from the crystal at rev-vdW-DF2's lattice (a = 5.349 Å), and is 10.7 Å thick, with its lowest 50% of atoms held and Si outermost. In rev-vdW-DF2 it had the lowest surface energy of 18 endings of 9 low-index faces that aren't polar, each in its smallest cell, at chemical potentials midway between those of the film's equilibria with its two neighbouring solids. In rev-vdW-DF2's tests of this slab with Cl, CO and an adatom, a finer k-mesh than the energies' moved an energy of adsorption by up to 0.02 eV (1.6%), a wider cell (where the site was the same) by 0.01 eV (1.2%), and more held layers by 0.09 eV (7.5%), where the percentages are of those energies' mean size.", "method": "Plane-wave PAW DFT in our DFT code. rev-vdW-DF2 made the structures and vibrations, from starts that learned potentials proposed, and r²SCAN+rVV10, optB88-vdW and RPBE are single points on those structures. optB88-vdW is close kin to rev-vdW-DF2, so their agreement shows little, and RPBE has no dispersion, so it binds large fragments too weakly. A star marks what is adsorbed. Each fragment is alone in its cell on a clean face, where a film that grows is crowded and rough. Energies are electronic, with no zero-point energy unless they say so. The slab is Co36Si72, with its lowest 54 atoms held, in a cell of 1.12 nm² by 27.5 Å, with a dipole correction. Its k-mesh is 2×2 shifted for structures and 3×3 shifted for energies, which are extrapolated from a Gaussian smearing of 0.2 eV. Each energy had a search for lower electronic states. rev-vdW-DF2's also tested for a magnet, and the other methods have spin only where it found one. Wavenumbers are with the slab held still, so by the reduced mass the stretch of a bond to one of its atoms is too low, by up to about half where that atom is much the lighter. Reactants and products are each at their lowest found, and apart, from runs that aren't among those timed here. Atoms count as bonded within 1.22 times the sum of their covalent radii plus 0.1 Å, and hollows of different stacking aren't told apart.", "search": "The learned potential PET-MAD began 18 scans and 40 guesses with the bonds half made, and refined the lowest, which it also tried at 24 other places. Another learned potential climbed from 32 copies of the lowest tops. DFT tried 1 of the lowest paths, and a lower one may exist. Moves between sites and conformers are taken to be faster than the step. One calculator jumped between all these structures, which is the likely cause of any warning on its trajectory's energy.", "known_errors": ["Against 15 barriers of small molecules on Ru, Rh, Ir and NiAl, derived from measurements (three are those of functionals that match molecular beams, one of them RPBE), the mean absolute error was 0.41 eV (46% of the mean size) in rev-vdW-DF2, 0.50 (55%) in r²SCAN+rVV10, 0.35 (39%) in optB88-vdW and 0.16 (18%) in RPBE. On average rev-vdW-DF2 put the 7 from the gas 0.56 eV (77%) too low, the 5 splittings on the surface 0.29 eV (31%) too low and the 3 recombinations 0.28 eV (22%) too high. In rev-vdW-DF2, 29 differences between them of over 0.2 eV (0.87 on average) were 58% off, and 86% had the right sign. So rev-vdW-DF2 missed our pass mark (0.2 eV and 25%, with differences under 50% off and 85% right in sign). RPBE met it. Trends between faces are barely tested. No measured case had a halogen, a precursor or a large ligand, or was on Mo or a silicide.", "In all 26 whole reactions that were checked against tabulated enthalpies (of metal halides, carbonyls and RuO₄), all four methods put the way from the gaseous precursor to the film too far uphill, by a mean 1.6 to 1.9 eV a molecule (47% to 57% of the mean size). Their spread doesn't show this error, and how it's shared among the steps is unknown.", "A random 162 steps were searched again on PET-MAD alone, about three times as hard and from another seed. In rev-vdW-DF2 its top was over 0.1 eV lower (about 14% of a typical barrier) in 24, and that much higher in 11. Only 10 of the lower ones were converged saddles that lead to the products, and those were at most 0.5 eV lower.", "As a test of the program alone, VASP made r²SCAN+rVV10 single points on the same structures for 1099 steps of smaller fragments without spin. Its barriers differed from our DFT code's by a mean 0.004 eV (0.6% of their mean size), and by at most 0.03."], "outcome": "The top is a saddle that was converged on DFT's forces, with a negative curvature along its mode. DFT relaxations from its two sides gave the structures before and after it. Those could stop at 0.05 eV/Å, so either may be a shelf and no true minimum.", "top_above_the_reactants_eV": {"rev-vdW-DF2": 0.15, "r²SCAN+rVV10": 0.18, "optB88-vdW": 0.14, "RPBE": 0.14, "range": "0.04 eV, 26% of their mean size (0.04 eV without RPBE)"}, "reaction_energy_eV": {"rev-vdW-DF2": -0.2, "r²SCAN+rVV10": -0.23, "optB88-vdW": -0.24, "RPBE": -0.24, "range": "0.04 eV, 18% of their mean size (0.04 eV without RPBE)", "signs": "agree"}, "rates": {"about": "By transition-state theory, at kT/h over the highest in free energy of the top and the two sides, with no tunnelling, diffusion or count of equivalent paths. Where two fragments meet, a constant is per site, and is to be multiplied by both coverages. The adsorbate's atoms vibrate harmonically on a rigid slab, with imaginary modes and those under 50 cm⁻¹ raised to that, which understates the entropy of what is loosely bound.", "°C": [200, 300, 400], "forward": {"rev-vdW-DF2_zero_point_change_to_the_top_eV": -0.04, "rev-vdW-DF2_prefactor_over_the_top_at_300_°C_per_s": "1.2e+13", "log10_rate_constant_per_s": {"rev-vdW-DF2": [11.8, 12.1, 12.3], "r²SCAN+rVV10": [11.5, 11.8, 12.1], "optB88-vdW": [11.9, 12.2, 12.4], "RPBE": [11.9, 12.2, 12.3], "range": [0.4, 0.4, 0.3], "range_without_RPBE": [0.4, 0.4, 0.3]}}, "backward": {"rev-vdW-DF2_zero_point_change_to_the_top_eV": -0.06, "rev-vdW-DF2_prefactor_over_the_top_at_300_°C_per_s": "2.2e+13", "log10_rate_constant_per_s": {"rev-vdW-DF2": [10.1, 10.8, 11.2], "r²SCAN+rVV10": [9.5, 10.3, 10.8], "optB88-vdW": [9.8, 10.5, 11.0], "RPBE": [9.8, 10.5, 11.0], "range": [0.6, 0.5, 0.4], "range_without_RPBE": [0.6, 0.5, 0.4]}}}, "in_rev-vdW-DF2": {"apart": {"CoH(PF3)*": "Co to 3 Co and 4 Si; H to 1 Co", "Co(PF3)*": "Co to 3 Co and 4 Si", "H*": "H to 1 Co and 1 Si"}, "along_the_path": {"before": {"eV_against_the_top_on_the_structures_mesh": -0.16, "parting_Co1–H6_Å": 1.62, "bonded": "Co to 3 Co and 4 Si; H to 1 Co"}, "top": {"eV_against_the_top_on_the_structures_mesh": 0.0, "parting_Co1–H6_Å": 2.18, "bonded": "Co to 3 Co and 4 Si; H to 1 Co"}, "after": {"eV_against_the_top_on_the_structures_mesh": -0.26, "parting_Co1–H6_Å": 3.04, "bonded": "Co to 3 Co and 4 Si; H to 1 Co and 1 Si"}}, "at_the_top": {"bonds_to_the_slab_Å": {"Co1–Si(s)": [2.31, 2.31, 2.31, 2.31], "Co1–Co(s)": [2.56, 2.62, 2.63], "H6–Co(s)": [1.54]}, "own_bonds_Å": {"Co1–P3": 2.06, "F2–P3": 1.58, "P3–F4": 1.58, "P3–F5": 1.58}, "bader_charge_e": -0.39, "bader_charges_e": {"Co1": -0.19, "F2": -0.8, "P3": 2.33, "F4": -0.79, "F5": -0.8, "H6": -0.14}, "work_function_eV": {"clean": 5.15, "with_it": 5.35}, "d_band_centre_of_the_bonded_atoms_when_clean_eV": -1.26, "largest_move_of_a_slab_atom_Å": 0.15, "wavenumbers_cm-1": "595i 25 29 34 130 160 162 178 233 238 336 346 351 497 815 817 819 1742", "structure_Å": "Co1 0.00 0.00 0.77; F2 1.45 -0.55 3.52; P3 0.17 0.08 2.82; F4 -0.93 -0.58 3.74; F5 0.23 1.49 3.54; H6 -1.91 -1.05 0.93; Si(s) 0.00 -0.01 -1.54; Co(s) -1.87 -1.09 -0.60; Co(s) 1.90 -1.08 -0.69; Co(s) 0.03 2.18 -0.69; Si(s) 0.07 -2.22 0.12; Si(s) -1.88 1.17 0.13; Si(s) 1.92 1.11 0.12"}}, "run_times": ["a search for a fragment's poses with the learned potential PET-MAD (114 atoms): 1,258 s on 16 vCPUs (AMD EPYC).", "a search for a step's saddles with the learned potential PET-MAD (114 atoms): 977 s on 16 vCPUs (Intel Xeon).", "rev-vdW-DF2 search for a saddle and its ends in our DFT code, with the learned potential PET-MAD choosing the steps (114 atoms): 440 s on 16 vCPUs (AMD EPYC).", "rev-vdW-DF2 relaxation of a slab in our DFT code (108 atoms): 32 s on 16 vCPUs (AMD EPYC).", "rev-vdW-DF2 single point on a slab in our DFT code, with a search for lower electronic states, 3 runs (108 to 114 atoms): 19 to 558 s each on 16 vCPUs (AMD EPYC).", "r²SCAN+rVV10 single point on a slab in our DFT code, with a search for lower electronic states, 2 runs (108 to 114 atoms): 115 to 241 s each on 16 vCPUs (AMD EPYC).", "optB88-vdW single point on a slab in our DFT code, with a search for lower electronic states, 2 runs (108 to 114 atoms): 45 to 157 s each on 16 vCPUs (AMD EPYC).", "RPBE single point on a slab in our DFT code, with a search for lower electronic states, 2 runs (108 to 114 atoms): 34 to 61 s each on 16 vCPUs (AMD EPYC).", "searches for saddles and their ends with a learned potential, and not DFT (114 atoms): 23 s on one shared H100.", "rev-vdW-DF2 force constants of an adsorbate by finite differences in our DFT code (114 atoms): 1,014 s on 16 vCPUs (Intel Xeon)."]}